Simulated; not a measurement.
{"formula": "Ta2FeB2", "space_group": "P4/mbm", "property": "orbital make-up of the electronic states", "method": {"name": "r²SCAN, with Löwdin's projections of the states", "program": "our DFT code", "known_error": "In our tests on 61 crystals, our DFT code and VASP agreed within 0.05 eV on a centre and 1 point on a share nine times in ten, but another choice of orbitals often changes a share by 10 to 60% of itself, and typically moves a centre by 0.1 eV, or by 0.3 for an early metal's d and 0.7 for a metal's p."}, "notes": ["Our DFT code projects the states on free atoms' orbitals, made orthogonal by Löwdin's method, and our own script averages over energy, so counts and shares are approximate.", "A shell's centre is the mean energy of the middle 80% of its filled states, over all its element's atoms, and its marks are the means around their 10% and 90% points. Its count includes its share of the bonds, so a formally empty shell has one too.", "Energies are from the Fermi level, and states are counted down to −12 eV, or −17 for Ta 5d and B 2p. A shell may have gaps between its marks, so its centre is a mean and needn't be a level. Weight in a distant band can pull a mark far out, and the centre too.", "Densities of states are of both spins, and are converged to about 5%, except beside narrow peaks and in dips. Those at the Fermi level are averaged over about 0.1 eV, so beside a steep edge they take in its tail.", "The rest of the states lies in shells that aren't named, such as most elements' outer s, or in no orbital, as between the atoms. Most metals' empty p shells aren't projected on, so their neighbours' counts and shares take in part of that weight.", "These states are calculated without spin–orbit coupling, which would split Ta 5d.", "The remaining notes are on the crystal's structure and ground state.", "r²SCAN can give a metal moments that are too large, or that the real one lacks, and can choose the wrong order."], "structure": {"cell": {"a": 5.884, "c": 3.252}, "sites": [["Ta", "4g", 0.1811, 0.6811, 0], ["Fe", "2b", 0, 0, 0.5], ["B", "4h", 0.3916, 0.8916, 0.5]], "relaxed_in": "r²SCAN", "starting_structure": "a calculated one from the Materials Project"}, "values": {"filled_shells": {"Ta 5d": {"electrons_per_atom": 4.0, "centre_eV": -3.31, "lower_mark_eV": -7.3, "upper_mark_eV": -0.8}, "Fe 3d": {"electrons_per_atom": 6.7, "centre_eV": -2.45, "lower_mark_eV": -4.5, "upper_mark_eV": -0.8}, "B 2p": {"electrons_per_atom": 2.7, "centre_eV": -4.16, "lower_mark_eV": -7.8, "upper_mark_eV": -1.7}}, "states_at_the_fermi_level_per_eV_per_atom": 0.33, "mean_states_per_eV_per_atom_in_ranges_from_the_fermi_level": {"−1.5 to 0 eV": 0.51, "−0.3 to 0 eV": 0.3, "0 to 0.3 eV": 0.23, "0 to 1.5 eV": 0.31}, "shares_at_the_fermi_level_percent": {"Ta 5d": 52, "Fe 3d": 29, "B 2p": 14, "the rest": 5}, "states_at_the_fermi_level_per_eV_per_atom_of_its_element": {"Ta 5d": 0.43, "Fe 3d": 0.48, "B 2p": 0.11}}, "ground_state": {"method": "r²SCAN", "program": "our DFT code", "energy_above_hull_meV_per_atom": 0, "magnetic_order": "antiferromagnetic"}, "notes_on_the_results": {"notes": ["Within 1.5 eV of the Fermi level the density of states, per eV and atom and averaged over about 0.1 eV, is highest (0.75) at the lower end of that range. Within 1.5 eV of the Fermi level it is lowest (0.18) at +0.25 eV."]}, "run_times": {"this_property": ["Our DFT code, r²SCAN single point with density of states (10 atoms, 396 k-points, 2,420-point k-mesh for the density of states, spin-polarised): 47 s on 16 vCPUs (AMD EPYC)."]}}